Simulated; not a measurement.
{"property": "core-level binding energies and their shifts (XPS)", "surface": "hydroxylated monoclinic HfO₂(-111), with 2.3 terminal OH and 2.3 bridging OH per nm²", "species": "CCTBA (dicobalt hexacarbonyl tert-butylacetylene), adsorbed whole. 3 of its O are each bonded to 1 Hf of the surface.", "structure_from": "r²SCAN+rVV10 in our DFT code relaxed it, after a search with a learned potential. It's the lowest structure found in which the adsorbate stays whole, and its reactions, which may lead lower, weren't searched for. In that functional it lies at -1.26 eV from the clean slab and the free adsorbate.", "series": ["Core levels after adsorption of CCTBA on hydroxylated crystalline oxides, changing the oxide", "Core levels after adsorption of CCTBA on the metals, nitrides and oxides that meet in selective deposition, changing the surface", "Core levels after adsorption of CCTBA on monoclinic HfO₂(-111), changing how the surface is ended"], "slab": "The slab was cut from the bulk crystal, with 3 trilayers, of which the lowest is held. Water was split on it, at places that were sought with the learned potential PET-MAD and ranked in r²SCAN+rVV10. Its back has the same ending, which is held too. Here its cell has 22 H, 84 O, 36 Hf, 12 C and 2 Co in all, on 1.31 nm², which makes 0.76 of the added species per nm². A terminal OH can lean over to bridge two Hf at almost no change of energy, so an adsorbate can move it. On the like face of ZrO₂ every OH is bridging.", "definition": "A binding energy is the energy that takes one electron out of that atom's core shell, with the other electrons relaxed and the nuclei held, as in the main line of an X-ray photoelectron spectrum (XPS). It counts from the clean face's vacuum level, with the substrate's own lines held where they are on the clean face, as spectra are aligned in practice. A measured spectrum counts from the sample's Fermi level, and so lies several eV lower, so it's the distances between the lines here, the substrate's included, that compare with one. A shift is this line less the other, so that a positive one is a higher binding energy. Its initial-state part is the change in the depth of the shell's Kohn–Sham level without a hole, and its final-state part is the rest, which is negative where the hole is better screened. Satellites, multiplets and vibrations are left out.", "method": "Plane-wave PAW DFT in VASP 6.6.1, in r²SCAN, HSE06 and PBEsol, all on that one structure, with a cutoff of 450 eV, real-space projectors, Gaussian smearing of 0.05 eV, the Γ point, and the Coulomb kernel cut off across the vacuum. The PAW files are H, O, Hf_sv_GW, C and Co. Each energy is the difference of two self-consistent total energies, with and without the hole (ΔSCF). The hole is spherical and has no spin, and the rest of the core is frozen. The runs have no spin. The electron leaves the slab. Our own classical correction turns the thin slab, with a hole in every cell, into a thick solid with one hole. It treats the hole as a charge in a layered dielectric (after Komsa and Pasquarello, Phys. Rev. Lett. 110, 095505, 2013), whose permittivity is the slab's own answer to a field in r²SCAN. With a hole the bands' fillings are held, with few or no empty bands, so VASP's warnings of too few bands and of their order are expected. The energy is minimised until a step gains under 3 meV, or for at most 16 steps (twice, if those still gain over 30), in PBEsol from the ground state's orbitals, and then in each other functional from the last one's. That aims at the state which grows out of the ground state, though where the hole pulls an empty level down, electrons can drift into it. Charges are Bader's, from critic2, and count the hole's own. They're only a rough guide to a shift, since a hole makes its atom's basin swell, and the border between two atoms of one element moves easily. So a species' gain of Bader electrons overstates what the hole draws from the slab, most of all where its atom is bonded to the surface. A bond here is a distance within about 0.4 Å of the sum of two covalent radii.", "scale": "The calculation gives only differences, so each functional is made to match one measured line of each element, which no shift depends on: Co 2p3/2 at 778.06 eV from the Fermi level in CoTe₂ (as given by Shelke et al., 2025), with HSE06 made to match r²SCAN on CoCp(CO)2 gas instead; O 1s at 539.9 eV in H2O gas (as given by Ozaki et al., 2016); C 1s at 290.84 eV in CH4 gas (as given by Wang and Chong, 2025); Hf 4f7/2 at 14.2 eV from the Fermi level in hafnium (as given by the X-Ray Data Booklet), with HSE06 made to match r²SCAN on HfCl4 gas instead. ", "known_errors": "Our lab check was on OH, water and small molecules on oxides, half of them on TiO₂. r²SCAN missed 14 measured shifts between two lines of one element in one sample by 0.30 eV on average, or 11% of their mean size (HSE06 by 0.31 eV and PBEsol by 0.29 eV), and by 1.1 at most, and had the right sign in 14 of the 14 of 0.2 eV or more. It missed 4 distances between lines of unlike elements by 0.34 eV on average, or 0.16% (HSE06 by 0.26 eV and PBEsol by 0.53 eV), and by 0.5 at most. That met our own marks. It had no case like this one, with such a species on this sort of substrate, so these values' errors may be larger. A transition metal's own line in a compound is less sure: r²SCAN missed 6 measured shifts of Ti, Cr, Fe and Co between gases by 0.45 eV on average, or 18% (HSE06 by 0.30 eV). The scale of Co and Hf is set in a metallic crystal, and carries over to other materials less well. On such scales r²SCAN's binding energies of gases were off from measurements by -0.1 to +0.1 eV for Sn, -1.2 to -0.3 eV for Ti, -1.1 to -0.3 eV for Cr, +0.3 to +0.4 eV for Fe and +0.2 to +0.9 eV for Co (at most 0.3%), and no other element was tested. A distance between such a line and another element's has that error too, and shifts between like compounds should be surer. On the molecules by which we chose the PAW files, r²SCAN's shifts differed on average from those of all-electron PySCF, whose whole core relaxes, by 0.04 eV for Co (5%; 2 molecules; 0.17 eV in the final-state part alone), 0.03 eV for O (2%; 8 molecules; 0.05 eV in the final-state part alone), 0.05 eV for C (1%; 10 molecules; 0.03 eV in the final-state part alone) and 0.04 eV for Hf (2%; 3 molecules; 0.25 eV in the final-state part alone). In tests on a few insulators and semiconductors, a line moved by 0.03 eV on average and 0.16 at most with the holes twice as far apart, at the same coverage (21 holes, in PBEsol); by 0.03 eV on average and 0.10 at most with a thicker slab (9 holes, in PBEsol); by 0.01 eV on average and 0.08 at most with a finer k-mesh (15 holes, in PBEsol); by 0.03 eV on average and 0.13 at most with a cutoff of 600 eV and exact projectors (9 holes, in r²SCAN). Between our thin slabs of one compound, the distance of the substrate's own lines from each other varies by up to about 0.4 eV (0.7 in SrTiO₃). No shift of a surface species from a free molecule was checked against measurements, and such a one also has the error of the face's vacuum level. The lines are for this coverage, and include the field of the species in the other cells. In three PBEsol tests outside metals, a quarter of the coverage moved a line by 0.14 to 0.37 eV, or 14 to 27% of the species' change to the vacuum level. A line also depends on its structure: bonds 0.02 Å shorter moved one molecule's Hf 4f by 0.22 eV.", "substrate": {"about": "Its own lines are of a hole on one atom near the clean slab's middle, which is only 5 Å under its outermost atoms, moved by their initial-state shifts to the mean of that element's atoms there.", "binding_energy_eV": {"Hf 4f7/2": {"r²SCAN": 21.33, "HSE06": 21.31, "PBEsol": 20.97}, "O 1s": {"r²SCAN": 535.2, "HSE06": 535.2, "PBEsol": 535.35}}, "standard_deviation_of_those_atoms'_levels_in_r²SCAN_eV": {"Hf": 0.05, "O": 0.21}, "electronic_permittivity_in_the_slab's_middle_in_r²SCAN": 4.5, "change_of_the_vacuum_level_from_the_clean_face's_in_r²SCAN_eV": -0.65}, "lines": [{"line": "Co 2p3/2", "atom": "Co1", "which_is": "Co in CCTBA, bonded to 5 C and Co", "atoms_like_it_with_itself": 2, "bond_lengths_ang": {"C": [1.74, 1.77, 1.79, 1.95, 1.97], "Co": [2.45]}, "height_over_the_clean_face's_outermost_heavy_atom_ang": 2.4, "binding_energy_eV": {"r²SCAN": 786.65, "HSE06": 786.44, "PBEsol": 786.56}, "shifts": [{"from": "free CCTBA's Co bonded to 5 C and Co", "eV": {"r²SCAN": -0.22, "HSE06": -0.21, "PBEsol": -0.3}, "initial-state_part_in_r²SCAN_eV": 0.7, "final-state_part_in_r²SCAN_eV": -0.92}], "in_r²SCAN": {"bader_charge_without_and_with_the_hole_e": [0.56, 0.4], "species'_gain_of_bader_electrons_with_the_hole": 0.1, "correction_for_the_hole's_images_already_included_eV": 3.03}}, {"line": "O 1s", "atom": "O2", "which_is": "O in CCTBA, bonded to C, and to Hf of the surface", "atoms_like_it_with_itself": 3, "bond_lengths_ang": {"C": [1.15], "surface Hf": [2.62]}, "height_over_the_clean_face's_outermost_heavy_atom_ang": 0.9, "binding_energy_eV": {"r²SCAN": 539.37, "HSE06": 539.35, "PBEsol": 539.31}, "shifts": [{"from": "the substrate's own line", "eV": {"r²SCAN": 4.16, "HSE06": 4.16, "PBEsol": 3.96}, "initial-state_part_in_r²SCAN_eV": 3.52, "final-state_part_in_r²SCAN_eV": 0.64}, {"from": "free CCTBA's O bonded to C", "eV": {"r²SCAN": -0.15, "HSE06": -0.16, "PBEsol": -0.24}, "initial-state_part_in_r²SCAN_eV": 0.89, "final-state_part_in_r²SCAN_eV": -1.04}], "in_r²SCAN": {"bader_charge_without_and_with_the_hole_e": [-1.2, -0.73], "species'_gain_of_bader_electrons_with_the_hole": 0.09, "range_of_the_like_atoms'_initial-state_shifts_from_this_one_eV": [-0.12, 0.07], "correction_for_the_hole's_images_already_included_eV": 2.99}}, {"line": "C 1s", "atom": "C3", "which_is": "C in CCTBA, bonded to O and Co", "atoms_like_it_with_itself": 6, "bond_lengths_ang": {"O": [1.14], "Co": [1.75]}, "height_over_the_clean_face's_outermost_heavy_atom_ang": 4.0, "doubt": "Its energy was slow to settle, probably as electrons drifted into a level that the hole pulls down. So every functional's value may include some or all of that transfer, and a measured line may be split, or lie higher. ", "binding_energy_eV": {"r²SCAN": 293.18, "HSE06": 293.57, "PBEsol": 293.12}, "shifts": [{"from": "free CCTBA's C bonded to O and Co (the mean of 6 such atoms, at 293.23 eV in r²SCAN, which lie from 293.15 to 293.38)", "eV": {"r²SCAN": -0.05, "HSE06": -0.02, "PBEsol": -0.13}, "initial-state_part_in_r²SCAN_eV": 0.82, "final-state_part_in_r²SCAN_eV": -0.87}], "in_r²SCAN": {"bader_charge_without_and_with_the_hole_e": [1.04, 0.46], "species'_gain_of_bader_electrons_with_the_hole": 0.09, "range_of_the_like_atoms'_initial-state_shifts_from_this_one_eV": [-0.22, 0.24], "correction_for_the_hole's_images_already_included_eV": 3.09}}, {"line": "O 1s", "atom": "O4", "which_is": "O in CCTBA, bonded to C", "atoms_like_it_with_itself": 3, "bond_lengths_ang": {"C": [1.14]}, "height_over_the_clean_face's_outermost_heavy_atom_ang": 4.4, "binding_energy_eV": {"r²SCAN": 539.33, "HSE06": 539.33, "PBEsol": 539.27}, "shifts": [{"from": "the substrate's own line", "eV": {"r²SCAN": 4.12, "HSE06": 4.14, "PBEsol": 3.92}, "initial-state_part_in_r²SCAN_eV": 3.28, "final-state_part_in_r²SCAN_eV": 0.84}, {"from": "free CCTBA's O bonded to C", "eV": {"r²SCAN": -0.19, "HSE06": -0.18, "PBEsol": -0.27}, "initial-state_part_in_r²SCAN_eV": 0.64, "final-state_part_in_r²SCAN_eV": -0.83}], "in_r²SCAN": {"bader_charge_without_and_with_the_hole_e": [-1.15, -0.69], "species'_gain_of_bader_electrons_with_the_hole": 0.09, "range_of_the_like_atoms'_initial-state_shifts_from_this_one_eV": [-0.02, 0.09], "correction_for_the_hole's_images_already_included_eV": 3.09}}, {"line": "C 1s", "atom": "C5", "which_is": "C in CCTBA, bonded to H, C and 2 Co", "atoms_like_it_with_itself": 1, "bond_lengths_ang": {"H": [1.08], "C": [1.34], "Co": [1.94, 1.95]}, "height_over_the_clean_face's_outermost_heavy_atom_ang": 2.2, "binding_energy_eV": {"r²SCAN": 289.98, "HSE06": 289.94, "PBEsol": 290.09}, "shifts": [{"from": "free CCTBA's C bonded to H, C and 2 Co", "eV": {"r²SCAN": -0.2, "HSE06": -0.17, "PBEsol": -0.28}, "initial-state_part_in_r²SCAN_eV": 0.69, "final-state_part_in_r²SCAN_eV": -0.89}], "in_r²SCAN": {"bader_charge_without_and_with_the_hole_e": [-0.4, -1.22], "species'_gain_of_bader_electrons_with_the_hole": 0.09, "correction_for_the_hole's_images_already_included_eV": 3.04}}, {"line": "C 1s", "atom": "C6", "which_is": "C in CCTBA, bonded to 2 C and 2 Co", "atoms_like_it_with_itself": 1, "bond_lengths_ang": {"C": [1.34, 1.5], "Co": [1.97, 1.98]}, "height_over_the_clean_face's_outermost_heavy_atom_ang": 3.5, "binding_energy_eV": {"r²SCAN": 290.19, "HSE06": 290.17, "PBEsol": 290.34}, "shifts": [{"from": "free CCTBA's C bonded to 2 C and 2 Co", "eV": {"r²SCAN": -0.14, "HSE06": -0.11, "PBEsol": -0.22}, "initial-state_part_in_r²SCAN_eV": 0.71, "final-state_part_in_r²SCAN_eV": -0.85}], "in_r²SCAN": {"bader_charge_without_and_with_the_hole_e": [-0.17, -1.2], "species'_gain_of_bader_electrons_with_the_hole": 0.09, "correction_for_the_hole's_images_already_included_eV": 3.07}}, {"line": "C 1s", "atom": "C7", "which_is": "C in CCTBA, bonded to 3 H and C", "atoms_like_it_with_itself": 3, "bond_lengths_ang": {"H": [1.09, 1.09, 1.09], "C": [1.54]}, "height_over_the_clean_face's_outermost_heavy_atom_ang": 4.8, "binding_energy_eV": {"r²SCAN": 290.43, "HSE06": 290.4, "PBEsol": 290.38}, "shifts": [{"from": "free CCTBA's C bonded to 3 H and C", "eV": {"r²SCAN": -0.05, "HSE06": -0.03, "PBEsol": -0.11}, "initial-state_part_in_r²SCAN_eV": 0.59, "final-state_part_in_r²SCAN_eV": -0.64}], "in_r²SCAN": {"bader_charge_without_and_with_the_hole_e": [0.07, -1.06], "species'_gain_of_bader_electrons_with_the_hole": 0.06, "range_of_the_like_atoms'_initial-state_shifts_from_this_one_eV": [-0.07, 0.02], "correction_for_the_hole's_images_already_included_eV": 3.25}}, {"line": "C 1s", "atom": "C8", "which_is": "C in CCTBA, bonded to 4 C", "atoms_like_it_with_itself": 1, "bond_lengths_ang": {"C": [1.5, 1.53, 1.54, 1.54]}, "height_over_the_clean_face's_outermost_heavy_atom_ang": 4.6, "binding_energy_eV": {"r²SCAN": 291.11, "HSE06": 291.11, "PBEsol": 291.16}, "shifts": [{"from": "free CCTBA's C bonded to 4 C", "eV": {"r²SCAN": -0.08, "HSE06": -0.06, "PBEsol": -0.15}, "initial-state_part_in_r²SCAN_eV": 0.62, "final-state_part_in_r²SCAN_eV": -0.7}], "in_r²SCAN": {"bader_charge_without_and_with_the_hole_e": [0.15, -1.01], "species'_gain_of_bader_electrons_with_the_hole": 0.07, "correction_for_the_hole's_images_already_included_eV": 3.22}}, {"line": "Hf 4f7/2", "atom": "Hf9", "which_is": "surface Hf bonded to 6 O, and to O of the species", "atoms_like_it_with_itself": 3, "bond_lengths_ang": {"O": [2.01, 2.06, 2.13, 2.14, 2.15, 2.23], "species O": [2.62]}, "height_over_the_clean_face's_outermost_heavy_atom_ang": -1.7, "doubt": "Its energy was slow to settle, probably as electrons drifted into a level that the hole pulls down. So every functional's value may include some or all of that transfer, and a measured line may be split, or lie higher. ", "binding_energy_eV": {"r²SCAN": 21.61, "HSE06": 21.64, "PBEsol": 21.24}, "shifts": [{"from": "the substrate's own line", "eV": {"r²SCAN": 0.29, "HSE06": 0.33, "PBEsol": 0.27}, "initial-state_part_in_r²SCAN_eV": 0.22, "final-state_part_in_r²SCAN_eV": 0.07}], "in_r²SCAN": {"bader_charge_without_and_with_the_hole_e": [2.66, 2.81], "range_of_the_like_atoms'_initial-state_shifts_from_this_one_eV": [-0.11, 0.02], "correction_for_the_hole's_images_already_included_eV": 2.61}}], "agreement_of_the_functionals": {"shifts_whose_sign_they_agree_on": 8, "shifts_whose_sign_they_disagree_on": 0, "other_shifts_within_0.1_eV_of_zero_in_one_or_more": 3, "their_mean_span": "0.11 eV, or 13% of the shifts' mean size"}, "clean_face's_top_atoms'_binding_energies_in_r²SCAN_eV": ["O bonded to H and Hf, 0.0 Å deep: 535.96", "Hf bonded to 7 O, 1.9 Å deep: 21.28", "Hf bonded to 7 O, 2.2 Å deep: 21.59", "O bonded to H and 2 Hf, 0.6 Å deep: 536.22", "O bonded to 3 Hf, 1.3 Å deep: 534.75", "O bonded to 3 Hf, 1.2 Å deep: 535.15", "Hf bonded to 6 O, 1.9 Å deep: 21.52", "O bonded to 4 Hf, 2.8 Å deep: 535.51", "O bonded to 3 Hf, 2.0 Å deep: 534.75", "O bonded to 3 Hf, 1.7 Å deep: 535.11", "O bonded to 3 Hf, 3.2 Å deep: 535.19"], "structure": {"about": "In Å, with z along the outward normal. The atoms with lines are numbered, and the rest of the species and the slab's nearest atoms follow.", "cell_ang": [[11.87, 0.0, 0.0], [-4.945, 11.033, 0.0], [0.0, 0.0, 28.0]], "atoms": ["Co1 0.00 0.00 0.00", "O2 -2.80 2.85 -1.46", "C3 -1.11 3.57 1.58", "O4 -0.20 -2.09 2.04", "C5 0.54 1.87 -0.14", "C6 0.72 1.45 1.12", "C7 2.18 2.98 2.38", "C8 1.69 1.53 2.26", "Hf9 -2.31 2.97 -4.03", "C 2.89 0.63 1.93", "C 1.05 1.09 3.57", "Co -1.15 2.00 0.80", "C -2.09 1.08 1.99", "O -2.68 0.46 2.75", "C -2.17 2.46 -0.58", "O -1.11 4.60 2.08", "C 1.38 -0.49 -0.93", "O 2.32 -0.76 -1.54", "C -0.15 -1.26 1.26", "C -1.31 -0.45 -1.10", "O -2.22 -0.78 -1.72", "H 2.93 3.05 3.17", "H 1.36 3.66 2.63", "H 2.63 3.32 1.45", "H 3.35 0.92 0.98", "H 3.65 0.73 2.72", "H 2.60 -0.42 1.87", "H 0.22 1.74 3.84", "H 0.69 0.06 3.51", "H 1.79 1.13 4.38", "H 0.97 2.43 -0.94", "O -1.31 2.06 -5.53", "O -1.04 4.56 -4.33", "H -0.06 2.96 -2.67", "O -4.10 3.03 -5.18", "O -3.24 1.06 -3.75", "O -0.57 2.19 -3.04", "O -3.38 4.86 -3.55", "H 1.54 4.50 -1.90", "O 0.70 4.49 -2.36", "Hf -2.81 -0.97 -4.26", "Hf 3.31 -0.71 -4.02", "H 0.90 -2.99 -1.95", "O 2.22 1.20 -3.55", "O -0.77 -0.41 -4.15", "H -4.75 0.78 -1.86", "O -2.58 8.39 -3.74", "O 0.06 -2.84 -2.38", "O -4.05 -2.54 -3.54", "O 5.01 -1.48 -3.00", "Hf 0.44 1.18 -4.63", "O -1.70 -2.79 -4.33", "H 5.53 -0.74 -2.59", "Hf -5.31 1.42 -4.30", "Hf -2.15 6.38 -4.31"]}, "run_times": ["the ground state of a slab in VASP, in PBEsol and then r²SCAN and then HSE06, with its answer to a field (156 atoms): 6,230 s on 16 vCPUs (AMD EPYC).", "a core hole of a slab in VASP, in PBEsol and then r²SCAN and then HSE06, 9 runs (156 atoms): 2,451 to 5,446 s each on 16 vCPUs (AMD EPYC, Intel Xeon)."]}